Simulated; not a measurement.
{"formula": "HfPtSn", "space_group": "F-43m", "property": "band gap", "method": {"name": "HSE06, without phonons or spin–orbit coupling, but for the values that name the coupling", "program": "dft", "known_error": "In our tests on nine compounds of Pd, Pt or Ir without moments, none an oxide, fluoride or chloride, HSE06 missed the measured gap by 0.3 eV on average, either way."}, "notes": ["The change that spin–orbit coupling makes to the gap is from HSE06 made self-consistent with it."], "structure": {"cell": {"a": 6.344}, "sites": [["Hf", "4a", 0, 0, 0], ["Pt", "4c", 0.25, 0.25, 0.25], ["Sn", "4b", 0.5, 0.5, 0.5]], "relaxed_in": "r²SCAN", "starting_structure": "a calculated one from the Open Quantum Materials Database"}, "values": {"band_gap_eV": 1.22, "gap_type": "indirect", "valence_top_at": "Γ", "conduction_bottom_at": "X", "least_direct_gap_eV": 2.46, "least_direct_gap_at": "X", "band_gap_with_spin_orbit_eV": 1.12, "least_direct_gap_with_spin_orbit_eV": 2.5}, "ground_state": {"method": "r²SCAN", "program": "dft", "energy_above_hull_meV_per_atom": 0, "band_gap_eV": 1.05, "band_gap_with_spin_orbit_eV": 0.94, "magnetic_order": "none"}, "run_times": {"this_property": ["HSE06 single point (3 atoms, 6×6×6 k-mesh): 9 s on 16 vCPUs (AMD EPYC).", "HSE06 single point with band energies (3 atoms, 4×4×4 k-mesh, bands at 2 k-points): 8 s on 16 vCPUs (AMD EPYC).", "HSE06+SOC single point with band energies (3 atoms, 4×4×4 k-mesh, bands at 2 k-points): 38 s on 16 vCPUs (AMD EPYC).", "Together these used 15 vCPU-minutes."]}}